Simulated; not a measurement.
{"formula": "Hf2RuPd", "space_group": "Fm-3m", "property": "Bader charges", "method": {"name": "r²SCAN, with Bader's analysis of the density", "program": "our DFT code", "known_error": "In our tests on over 100 crystals, our DFT code's and VASP's mean charges of an element differed by 0.01 e in the median, and by about 0.3 e at most, in perchlorates, where our DFT code's match a calculation with all the electrons."}, "notes": ["A Bader charge is not an oxidation state: in a salt it's usually smaller, and in an alloy it also counts how the atoms share the space.", "Our own script averages the atoms' charges, and gives any maximum of the density on a bond between two like atoms of a non-metal or metalloid to those atoms.", "Electrons between the atoms, as in an electride, count as an atom's unless the density has a maximum there.", "The values leave out spin–orbit coupling."], "structure": {"cell": {"a": 6.541}, "sites": [["Hf", "8c", 0.25, 0.25, 0.25], ["Ru", "4a", 0, 0, 0], ["Pd", "4b", 0.5, 0.5, 0.5]], "relaxed_in": "r²SCAN", "starting_structure": "a calculated one from the Alexandria database"}, "values": {"mean_charges_e": {"Hf": 1.57, "Ru": -1.79, "Pd": -1.35}, "mean_basin_volumes_Å3": {"Hf": 13.6, "Ru": 22.7, "Pd": 20.1}}, "ground_state": {"method": "r²SCAN", "program": "our DFT code", "energy_above_hull_meV_per_atom": 89, "magnetic_order": "none"}, "run_times": {"this_property": ["Our DFT code, r²SCAN single point with Bader charges (4 atoms, 15×15×15 k-mesh): 18 s on 4 vCPUs (Intel Xeon)."]}}